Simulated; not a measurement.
{"formula": "SrWN3", "space_group": "P1", "property": "band gap", "method": {"name": "HSE06, without phonons or spin–orbit coupling, but for the values that name the coupling", "program": "our DFT code", "known_error": "In our tests on 150 semiconductors to which it gave 1 to 4 eV, HSE06 missed the measured gap by 0.3 eV on average, and was up to about 1 eV too narrow in ionic ones."}, "notes": ["HSE06's band edges were sought on its k-mesh, at points where the ground state's bands lie at or near their edges, and where its own levels pointed to a narrower gap. So a place that symmetry doesn't fix is usually taken from those bands, and is only rough.", "The change that spin–orbit coupling makes to the gap is from HSE06 made self-consistent with it.", "In our tests on 16 gaps under 4 eV, HSE06 with the coupling was 0.2 eV narrower than measured on average, and it can be 1 eV narrower in an ionic crystal.", "Coordinates of k are in the reciprocal axes of the conventional cell."], "values": {"band_gap_eV": 1.99, "gap_type": "indirect", "valence_top_at": "near k = (0.31, 0.07, 0.27)", "conduction_bottom_at": "near k = (0.01, −0.39, 0.23)", "least_direct_gap_eV": 2.22, "least_direct_gap_at": "Γ", "band_gap_with_spin_orbit_eV": 1.93, "least_direct_gap_with_spin_orbit_eV": 2.23}, "structure": {"cell": {"a": 3.666, "b": 6.343, "c": 6.63, "alpha": 110.07, "beta": 96.37, "gamma": 91.06}, "sites": [["Sr", "1a", 0, 0, 0], ["Sr", "1a", 0.063, 0.531, 0.4702], ["W", "1a", 0.4754, 0.5088, 0.9824], ["W", "1a", 0.5509, 0.0313, 0.477], ["N", "1a", 0.068, 0.101, 0.4238], ["N", "1a", 0.5142, 0.3341, 0.1436], ["N", "1a", 0.5217, 0.8064, 0.1672], ["N", "1a", 0.5648, 0.8615, 0.6422], ["N", "1a", 0.6461, 0.3712, 0.6832], ["N", "1a", 0.9494, 0.4867, 0.8472]], "relaxed_in": "r²SCAN", "starting_structure": "a calculated one from the Materials Project"}, "ground_state": {"method": "r²SCAN", "program": "our DFT code", "energy_above_hull_meV_per_atom": 51, "band_gap_eV": 1.34, "band_gap_with_spin_orbit_eV": 1.28, "magnetic_order": "none"}, "notes_on_the_results": {"notes": ["The remaining notes are on the crystal's structure and ground state.", "An estimate puts this formula's other structure higher. It rests on a stored DFT result in VASP's r²SCAN+rVV10, shifted by a fit to the scale of our DFT code's r²SCAN. Only the shift depends on a structure that a learned potential relaxed."]}, "run_times": {"this_property": ["Our DFT code, HSE06 single point with band energies, 2 runs (10 atoms): 13 s (40 k-points, bands at 2 k-points) and 68 s (128 k-points, bands at 5 k-points) on 16 vCPUs.", "Our DFT code, HSE06+SOC single point with band energies (10 atoms, 40 k-points, bands at 2 k-points): 1.8 min on 16 vCPUs (AMD EPYC).", "Together these used 50 vCPU-minutes."]}}